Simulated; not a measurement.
{"formula": "NiCu2Zn5", "space_group": "I4/mmm", "property": "surface energy and work function", "of": {"face": "(1 0 1)", "terminations": ["Zn, with Zn at 0.46 Å and Cu at 0.92 Å beneath it as cut", "Zn, with Cu at 0.46 Å, Zn at 0.90 Å and Ni at 1.36 Å beneath it as cut"]}, "method": {"name": "r²SCAN on a slab", "program": "dft", "known_error": "In our r²SCAN tests, work functions were 0.2 eV too low on average and up to 0.7 (37 faces of 16 crystals), and five elements' mean surface energies within 21% of measurement; compounds' are untested."}, "notes": ["The slab has no spin, so any moment that Ni would take up at the face is left out.", "The surface stress is rough: in our test on one face of a metal, it went from 0.8 to 1.9 N/m with the mesh and the thickness.", "The cut breaks 29.1 Zn–Zn (2.59 to 2.66 Å), 14.5 Cu–Zn (2.55 to 2.59 Å), 14.5 Ni–Zn (2.59 to 2.66 Å) and 7.3 Cu–Cu (2.66 Å) bonds per nm², for the two new faces together.", "The slab's two sides differ, so its energy and stress are their means, and any pair of numbers is in the order of the terminations.", "The slab is bare and stoichiometric. A learned potential (PET-OMat) chose its cut and starting positions, from which r²SCAN relaxed it, with its middle held. A reconstruction may have been missed, and no other thickness was tried."], "values": {"mean_surface_energy_J_per_m2": 1.5, "work_function_eV": [4.23, 4.28], "mean_tensile_surface_stress_averaged_over_directions_N_per_m": 1.4, "outer_atoms_move_out_from_slab_middle_A": [{"Zn": -0.2}, {"Zn": -0.13}]}, "structure": {"cell": {"a": 3.759, "c": 14.16}, "sites": [["Ni", "2a", 0, 0, 0], ["Cu", "4e", 0, 0, 0.2481], ["Zn", "2b", 0, 0, 0.5], ["Zn", "8g", 0, 0.5, 0.1263]], "relaxed_in": "r²SCAN", "starting_structure": "a calculated one from the Alexandria database", "slab": {"atoms": 24, "thickness_A": 10.9, "surface_cell": {"a": 3.76, "b": 7.56, "gamma": 104.4}}}, "ground_state": {"method": "r²SCAN", "program": "dft", "energy_above_hull_meV_per_atom": 28, "magnetic_order": "none"}, "notes_on_the_results": {"notes": ["Another cut of this face gives 1.47 J/m²."]}, "run_times": {"this_property": ["The learned potential PET-OMat, first guess at the structure, which DFT may not use (8 atoms): 12 s on 4 vCPUs (AMD EPYC).", "The learned potential PET-OMat, screening and relaxations of candidate slabs, 3 runs (at most 112 atoms): from 34 s (1 face) to 3.0 min (14 faces) on 16 vCPUs (AMD EPYC), summing to 4.6 min.", "r²SCAN relaxation in a fixed cell, 5 runs (cell with vacuum): from 19 s (16 atoms, 100 k-points, 5 steps) to 2.5 min (24 atoms, 50 k-points, 4 steps) on 16 vCPUs (Intel Xeon), summing to 8.2 min.", "r²SCAN single point, 7 runs: from 50 s (24 atoms, 120 k-points, cell with vacuum) to 3.5 min (48 atoms, 64 k-points, cell with vacuum) on 16 vCPUs, summing to 11 min.", "r²SCAN single point, 3 runs: from 72 s (16 atoms, 225 k-points, cell with vacuum) to 1.7 min (8 atoms, 2,160 k-points) on 4 vCPUs (Intel Xeon), summing to 4.3 min.", "Together these used 6.7 vCPU-hours.", "These runs were for 5 cuts of its faces together."]}}